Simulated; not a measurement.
{"film": "organosilicate glass (SiCOH) with CH₂ as a quarter of its bridges", "guest": "Ir", "charge": "+1", "method": "Plane-wave PAW DFT in our DFT code, at Γ, in fixed periodic cells with one added atom of the guest. Many starts were proposed by a learned potential, and r²SCAN found every structure here, with a cutoff of 330 eV, coarse grids and a held total spin. Energies are single points at those structures, with a free spin and the program's search for lower electronic states, in r²SCAN, r²SCAN+rVV10 and PBEsol at 570 eV, and in HSE06 and DD-PBE0 at 510 eV. (The cutoffs are smooth, and the program's warnings quote their upper ends, 10% higher.) Another method may prefer another site, spin or path than r²SCAN's. DD-PBE0 is PBE0 with 1/ε∞ of exact exchange, here 0.44. A full shell with a wide gap was tested for a magnetic state only in r²SCAN. There is no spin–orbit coupling, and no thermal or zero-point term. A cell's highest filled and lowest empty Kohn–Sham levels are given where they lie at the guest, shifted for its images, which can put them outside the gap.", "cells": "The film is modelled by 5 periodic cells, with no surface, which were chosen from 12 for a low energy and a wide gap. Each was built from chosen groups, with no dangling bond, by Wooten, Winer and Weaire's bond switching on our own rough springs, at a chosen 1.75 g/cm³, so its chemistry is assumed, and a deposited film has more defects. The learned potential PET-MAD-S 1.6 then relaxed each, with or without a brief anneal, and kept whichever of 50 or more local disturbances lowered it, and r²SCAN+rVV10 relaxed it to zero stress. This record uses 3 of them.", "check_against_measurements": "This film and charge haven't been checked. In the method's main check, which it missed, singly charged ions' barriers in SiO₂ and As₂Se₃ were about a quarter too low. Six looser comparisons were from 56% too low to 31% too high, and four disputed or doubtful measurements were missed by factors of 2 to 9.", "known_errors": "Cells' barriers scatter by a median 21% of their mean. A missed chain leaves a barrier too high, and a missed site too low. Searched twice as hard from another seed, 11 barriers under 2.8 eV moved by a mean of 7% (37% at worst). Higher ones are usually too high: 11 moved by a mean of 12% (39% at worst), mostly downwards. The RPA, at r²SCAN's structures, differed from 113 full shells' barriers by a mean of 4%, and VASP's r²SCAN from 14 barriers by 1%. In cells four times as large, 9 barriers at charge +1 moved by a mean of 1.4%, and 3 other saddles weren't found again. Real films have rarer and deeper traps, and other defects, than a few small cells do.", "film_alone": {"atoms_in_a_cell": {"Si": 32, "C": 16, "O": 48, "H": 32}, "density_g_per_cm3": 1.85, "r²SCAN_permittivity_at_Γ_as_a_median_of_three_cells": {"static": 3.51, "optical": 2.25}, "gap_at_Γ_eV": {"r²SCAN": 5.6, "r²SCAN+rVV10": 5.43, "PBEsol": 5.04, "HSE06": 6.34, "DD-PBE0": 8.67}}, "definitions": "A cell's barrier is the highest top on the lowest chain of hops found that takes the guest from its lowest site to a site at least 10 Å away, and counts from the lowest site. The search, in r²SCAN, pulled the guest from the low sites in many directions, ran elastic bands between some of them, converged the saddles that mattered, and relaxed to both sides of each. The other methods were run only at the first site and r²SCAN's one or two highest tops, so they can miss their own highest. It's that atom's own barrier, with no field and no other defect. The charge is the whole cell's, and the barrier has no correction for its images. The film's strain energy is that of its atoms as they stand, with the guest taken away, over the untouched film. Its lasting change compares the last site with the first, each emptied and relaxed. Two of the film's atoms count as bonded up to 0.33 Å over their covalent radii's sum, unless both are Si, Ge, B or P and they share two or more N, O or C neighbours. A bond is listed as broken or made only if their distance also changes by over 0.5 Å, and a metal's contacts with metals, Si or Ge aren't listed.", "this_charge's_mean_energy_over_the_stablest_at_mid-gap_eV": {"r²SCAN": 0.69, "HSE06": 0.41}, "mean_barrier_eV": {"r²SCAN+rVV10": 4.04, "PBEsol": 3.85, "HSE06": 3.87, "DD-PBE0": 3.66}, "methods_spread_percent_of_r²SCAN's": 10, "methods_agree_on_the_cells'_order": false, "rates": {"about": "log₁₀ of the rate a second of such a move, from each method's mean barrier, with an assumed prefactor of 10¹³ a second, no field, and the film and the charge unchanged. An error of 0.2 eV is 1.5 powers of ten at 400 °C.", "100 °C": {"r²SCAN": -42.0, "r²SCAN+rVV10": -41.6, "PBEsol": -39.0, "HSE06": -39.3, "DD-PBE0": -36.4, "r²SCAN's_slowest_and_fastest_cells": [-54.8, -32.1]}, "400 °C": {"r²SCAN": -17.5, "r²SCAN+rVV10": -17.2, "PBEsol": -15.8, "HSE06": -16.0, "DD-PBE0": -14.4, "r²SCAN's_slowest_and_fastest_cells": [-24.6, -12.0]}}, "by_cell": {"cell 1": {"search": "9 paths that a learned potential proposed, 206 pulls (46 of them drawing together atoms of the film that had lost a bond) and 25 bands met 209 sites and 31 converged saddles, in 15,165 force calls, of which the last 7,906 gained little or nothing.", "barrier_eV": {"r²SCAN+rVV10": 4.99, "PBEsol": 4.42, "HSE06": 4.69, "DD-PBE0": 4.56}, "r²SCAN": {"lowest_site": {"film's_bonds_changed": {"broken": {"Si–C": 2}}, "neighbours_Å": "C 1.83, O 2.24, Si 2.31, Si 2.32", "guest's_Bader_charge_e": -0.57, "cell's_moment_μB": 0, "lowest_empty_level": {"over_the_film's_valence_edge_eV": 1.56, "share_on_the_guest": 0.37}, "film's_strain_energy_eV": 8.14, "atoms_within_3.6_Å_of_the_guest_xyz": "C 1.39 -0.77 -0.90; O -1.44 0.40 1.68; Si 1.20 1.94 0.33; Si -0.64 0.41 -2.19; H 2.44 -0.55 -0.68; H 1.28 -1.54 -1.68; O 0.98 0.14 2.67; O 0.29 2.60 1.51; O -1.18 -1.01 -2.76; Si -0.56 0.36 3.15; O -1.86 1.49 -2.17; O -0.04 -2.62 1.95; O 0.57 0.94 -3.15; H 0.32 -3.22 -0.90; O 1.25 3.04 -0.87; C 2.84 1.55 1.09"}, "highest_top": {"distance_from_the_lowest_site_Å": 2.8, "film's_bonds_changed_since_then": {"made": {"Si–C": 2}}, "neighbours_Å": "O 2.01, O 2.02, O 2.02", "guest's_Bader_charge_e": 0.33, "cell's_moment_μB": 0, "highest_filled_level": {"over_the_film's_valence_edge_eV": 0.32, "share_on_the_guest": 0.7}, "lowest_empty_level": {"over_the_film's_valence_edge_eV": 1.65, "share_on_the_guest": 0.6}, "film's_strain_energy_eV": 2.97, "atoms_within_3.6_Å_of_the_guest_xyz": "O -0.26 1.74 0.97; O 1.84 0.83 -0.16; O -0.95 -1.76 0.30; Si 0.19 -1.89 1.65; Si 1.14 2.27 0.22; H 0.00 -1.75 -1.89; Si 2.05 -0.27 -1.56; Si -1.16 0.90 2.24; C -0.18 -0.56 2.90; Si -2.57 -1.40 0.51; O 1.74 -2.11 1.19; C 1.01 -1.73 -2.28; C -2.73 0.21 1.44; H 0.79 -0.19 3.24; O 0.97 2.98 -1.21; H -3.16 0.96 0.77; O 2.12 0.97 -2.64"}, "hops": [{"top_is": "the highest point of a pull or a band, as no saddle converged", "neighbours_at_the_top_Å": "O 2.01, O 2.02, O 2.02", "next_site_eV": 0.48, "neighbours_there_Å": "C 1.82, O 2.23, Si 2.29, Si 2.33", "guest_moves_Å": 4.9, "film's_largest_move_Å": 2.7, "lesser_sites_passed": 1}, {"top_eV": 3.59, "top_is": "the highest point of a pull or a band, as no saddle converged", "neighbours_at_the_top_Å": "C 1.82, Si 2.19, C 2.35", "next_site_eV": 0.17, "neighbours_there_Å": "C 1.82, Si 2.33, O 2.34, Si 2.35", "guest_moves_Å": 2.1, "film's_largest_move_Å": 2.2}, {"top_eV": 2.43, "neighbours_at_the_top_Å": "C 2.02, O 2.10, Si 2.25, O 2.61", "next_site_eV": 0.42, "neighbours_there_Å": "C 1.81, Si 2.28, Si 2.34, O 2.44", "guest_moves_Å": 3.5, "film's_largest_move_Å": 2.9, "lesser_sites_passed": 3}, {"top_eV": 1.55, "neighbours_at_the_top_Å": "C 1.86, Si 2.14, C 2.21", "next_site_eV": 0.52, "neighbours_there_Å": "C 2.04, C 2.05, Si 2.14, O 2.57, O 2.65", "guest_moves_Å": 1.8, "film's_largest_move_Å": 2.2}, {"top_eV": 2.21, "neighbours_at_the_top_Å": "H 1.51, C 1.94, O 2.06, O 2.46", "next_site_eV": 1.03, "neighbours_there_Å": "H 1.53, O 2.05, C 2.07, O 2.09", "guest_moves_Å": 2.6, "film's_largest_move_Å": 3.1, "lesser_sites_passed": 3}, {"top_eV": 3.92, "top_is": "the highest point of a pull or a band, as no saddle converged", "neighbours_at_the_top_Å": "O 2.02, O 2.09", "next_site_eV": 2.36, "neighbours_there_Å": "C 2.02, O 2.09, Si 2.19, O 2.57", "guest_moves_Å": 3.4, "film's_largest_move_Å": 2.6, "lesser_sites_passed": 2}], "film's_bonds_changed_at_the_end": {"broken": {"Si–C": 1}, "made": {"Si–C": 2}}, "lasting_change_in_the_film_eV": 0.0}}, "cell 2": {"search": "9 paths that a learned potential proposed, 441 pulls (139 of them drawing together atoms of the film that had lost a bond) and 21 bands met 349 sites and 43 converged saddles, in 29,362 force calls, of which the last 7,661 gained little or nothing.", "barrier_eV": {"r²SCAN": 3.85, "r²SCAN+rVV10": 3.8, "PBEsol": 3.53, "HSE06": 3.73, "DD-PBE0": 3.55}, "r²SCAN": {"lowest_site": {"film's_bonds_changed": {"broken": {"Si–C": 2}}, "neighbours_Å": "C 1.81, O 2.24, Si 2.33, Si 2.36", "guest's_Bader_charge_e": -0.6, "cell's_moment_μB": 0, "lowest_empty_level": {"over_the_film's_valence_edge_eV": 2.04, "share_on_the_guest": 0.38}, "film's_strain_energy_eV": 7.55, "atoms_within_3.6_Å_of_the_guest_xyz": "C -1.75 -0.45 0.07; O 1.56 0.27 1.59; Si 0.78 -2.18 -0.20; Si -0.44 0.14 -2.31; H -2.42 0.35 0.44; H -2.25 -1.38 -0.18; O 1.81 2.06 -0.13; O 2.06 -2.19 0.89; O 1.02 0.02 -3.00; Si 2.22 1.79 1.42; O -1.02 1.62 -2.59; Si 2.34 -1.15 2.08; O -1.38 -0.99 -3.02; C 1.46 -2.58 -1.90; C -0.41 -3.51 0.35"}, "highest_top": {"distance_from_the_lowest_site_Å": 2.1, "film's_bonds_changed_since_then": {"made": {"Si–C": 2}}, "neighbours_Å": "O 2.07, O 2.10, O 2.10, H 2.28, Si 2.38, O 2.54", "guest's_Bader_charge_e": 0.37, "cell's_moment_μB": 0.0, "guest's_Hirshfeld_moment_μB": 0.03, "highest_filled_level": {"over_the_film's_valence_edge_eV": 0.55, "share_on_the_guest": 0.74}, "lowest_empty_level": {"over_the_film's_valence_edge_eV": 2.22, "share_on_the_guest": 0.63}, "film's_strain_energy_eV": 1.26, "atoms_within_3.6_Å_of_the_guest_xyz": "O 1.61 0.66 1.11; O -1.64 -0.24 -1.29; O -0.33 2.07 -0.07; H -0.93 -1.72 1.18; Si -1.14 1.43 -1.53; O 0.36 -1.84 -1.72; Si 1.33 2.15 0.32; Si -1.21 -1.86 -1.27; C -1.21 -2.53 0.47; Si 1.68 0.26 2.73; H 2.85 -1.10 -1.15; O 0.93 -1.15 2.94; C -0.07 1.55 -3.03; C 2.44 2.11 -1.13; H 3.20 1.37 -0.87"}, "hops": [{"top_eV": 3.85, "neighbours_at_the_top_Å": "O 2.07, O 2.10, O 2.10, H 2.28, Si 2.38, O 2.54", "next_site_eV": 0.88, "neighbours_there_Å": "H 1.53, H 1.66, O 2.09, C 2.10, O 2.51", "guest_moves_Å": 3.3, "film's_largest_move_Å": 2.1, "lesser_sites_passed": 5}, {"top_eV": 3.31, "top_is": "the highest point of a pull or a band, as no saddle converged", "neighbours_at_the_top_Å": "O 2.08, O 2.12, C 2.14, H 2.17, Si 2.35, Si 2.97", "next_site_eV": 0.85, "neighbours_there_Å": "C 2.08, C 2.12, O 2.30, Si 2.32, Si 2.34", "guest_moves_Å": 2.4, "film's_largest_move_Å": 3.4, "lesser_sites_passed": 3}, {"top_eV": 3.05, "top_is": "the highest point of a pull or a band, as no saddle converged", "neighbours_at_the_top_Å": "O 2.03, C 2.07, H 2.14, Si 2.26, Si 2.63", "next_site_eV": 1.04, "neighbours_there_Å": "C 2.10, C 2.13, H 2.16, O 2.27, Si 2.30, Si 2.30", "guest_moves_Å": 0.7, "film's_largest_move_Å": 2.4, "lesser_sites_passed": 1}, {"top_eV": 2.5, "top_is": "the highest point of a pull or a band, as no saddle converged", "neighbours_at_the_top_Å": "H 1.86, C 2.09, O 2.21, Si 2.32, Si 2.51, C 2.69", "next_site_eV": 0.84, "neighbours_there_Å": "C 1.82, Si 2.30, Si 2.35, O 2.38", "guest_moves_Å": 0.7, "film's_largest_move_Å": 1.1}, {"top_eV": 3.57, "top_is": "the highest point of a pull or a band, as no saddle converged", "neighbours_at_the_top_Å": "O 2.20, Si 2.22, H 2.28, C 2.29, H 2.31, O 2.51, C 2.76", "next_site_eV": 0.59, "neighbours_there_Å": "C 1.80, Si 2.35, O 2.36, Si 2.42", "guest_moves_Å": 2.6, "film's_largest_move_Å": 3.1}, {"top_eV": 3.83, "neighbours_at_the_top_Å": "O 1.95, O 2.08, O 2.09, Si 2.37", "next_site_eV": 2.8, "neighbours_there_Å": "O 2.05, O 2.07, O 2.10, O 2.22, Si 2.30", "guest_moves_Å": 5.5, "film's_largest_move_Å": 3.0, "lesser_sites_passed": 5}], "film's_bonds_changed_at_the_end": {"broken": {"Si–O": 1}, "made": {"Si–C": 2}}, "lasting_change_in_the_film_eV": 0.0}}, "cell 3": {"search": "7 paths that a learned potential proposed, 498 pulls (180 of them drawing together atoms of the film that had lost a bond) and 44 bands met 360 sites and 47 converged saddles, in 31,918 force calls, of which the last 3,937 gained little or nothing.", "barrier_eV": {"r²SCAN": 3.34, "r²SCAN+rVV10": 3.32, "PBEsol": 3.62, "HSE06": 3.2, "DD-PBE0": 2.86}, "r²SCAN": {"lowest_site": {"film's_bonds_changed": {"broken": {"Si–C": 2, "C–H": 2}, "made": {"C–C": 1, "C–H": 1}}, "neighbours_Å": "H 1.56, C 2.03, Si 2.30, O 2.34, O 2.54", "guest's_Bader_charge_e": -0.54, "cell's_moment_μB": 0, "highest_filled_level": {"over_the_film's_valence_edge_eV": -0.59, "share_on_the_guest": 0.52}, "lowest_empty_level": {"over_the_film's_valence_edge_eV": 3.29, "share_on_the_guest": 0.39}, "film's_strain_energy_eV": 6.75, "atoms_within_3.6_Å_of_the_guest_xyz": "H 1.22 0.56 0.80; C 1.13 0.87 -1.45; Si -0.71 1.97 0.95; O -1.64 -0.39 -1.62; Si 0.95 -1.02 1.89; H 1.82 0.07 -1.76; O -0.60 -1.52 1.95; H 1.73 1.68 -1.05; C 0.22 1.31 -2.60; O -2.17 1.71 1.62; Si -0.85 -0.10 -3.13; O 0.24 2.41 2.20; H 2.25 -2.39 0.36; C -0.65 3.27 -0.39; H 0.57 -1.99 -2.68; C 2.38 -2.09 1.41; H -3.22 -0.98 1.01; O 1.28 -0.28 3.29"}, "highest_top": {"distance_from_the_lowest_site_Å": 6.3, "film's_bonds_changed_since_then": {"broken": {"C–C": 1, "C–H": 1}, "made": {"Si–C": 2, "C–H": 2}}, "neighbours_Å": "H 1.67, H 1.91, O 2.03", "guest's_Bader_charge_e": 0.47, "cell's_moment_μB": 0.0, "guest's_Hirshfeld_moment_μB": 0.02, "highest_filled_level": {"over_the_film's_valence_edge_eV": 0.16, "share_on_the_guest": 0.67}, "lowest_empty_level": {"over_the_film's_valence_edge_eV": 1.61, "share_on_the_guest": 0.69}, "film's_strain_energy_eV": 1.44, "atoms_within_3.6_Å_of_the_guest_xyz": "H -1.45 -0.24 -0.80; H -0.51 0.98 1.56; O 0.21 -1.82 0.87; C -1.04 -1.24 -1.48; Si 0.03 -2.51 -0.68; H -0.76 -0.95 -2.50; C -0.36 0.90 2.69; O 0.68 1.65 -2.57; H 2.79 -0.78 1.80; O 1.43 -2.79 -1.38; Si 1.09 -2.37 2.25; H -0.49 1.96 2.97"}, "hops": [{"top_eV": 2.76, "neighbours_at_the_top_Å": "H 1.55, C 2.07, O 2.07, C 2.28, O 2.43, Si 2.44", "next_site_eV": 1.13, "neighbours_there_Å": "H 1.52, C 2.08, C 2.17, O 2.25, O 2.27, Si 2.35, O 2.40", "guest_moves_Å": 2.2, "film's_largest_move_Å": 2.7, "lesser_sites_passed": 8}, {"top_eV": 3.15, "top_is": "the highest point of a pull or a band, as no saddle converged", "neighbours_at_the_top_Å": "H 2.05, C 2.10, C 2.13, Si 2.27, C 2.34, Si 2.41", "next_site_eV": 0.58, "neighbours_there_Å": "C 1.84, H 2.19, Si 2.26, Si 2.32, C 2.37", "guest_moves_Å": 1.6, "film's_largest_move_Å": 2.8, "lesser_sites_passed": 5}, {"top_eV": 2.65, "neighbours_at_the_top_Å": "C 1.79, Si 2.28, Si 2.37", "next_site_eV": 0.62, "neighbours_there_Å": "C 1.80, O 2.20, Si 2.29, Si 2.34", "guest_moves_Å": 1.8, "film's_largest_move_Å": 1.8}, {"top_eV": 2.67, "neighbours_at_the_top_Å": "C 1.89, C 2.12, Si 2.14, Si 2.30, O 2.44", "next_site_eV": 0.07, "neighbours_there_Å": "C 1.82, O 2.18, Si 2.32, Si 2.35", "guest_moves_Å": 3.2, "film's_largest_move_Å": 2.2, "lesser_sites_passed": 1}, {"top_eV": 3.34, "neighbours_at_the_top_Å": "H 1.67, H 1.91, O 2.03", "next_site_eV": 1.05, "neighbours_there_Å": "H 1.53, C 1.81, O 2.21, Si 2.38", "guest_moves_Å": 3.4, "film's_largest_move_Å": 2.2, "lesser_sites_passed": 4}, {"top_eV": 3.27, "neighbours_at_the_top_Å": "H 1.62, O 2.13, O 2.15, O 2.59", "next_site_eV": 2.58, "neighbours_there_Å": "O 2.11, O 2.13, O 2.15, O 2.17", "guest_moves_Å": 2.6, "film's_largest_move_Å": 1.5, "lesser_sites_passed": 3}], "film's_bonds_changed_at_the_end": {"broken": {"C–C": 1, "C–H": 1}, "made": {"Si–C": 2, "C–H": 2}}, "lasting_change_in_the_film_eV": -1.49}}}, "doubts": ["Some of these results are doubtful; see the notes after them."], "notes_on_the_results": {"doubts": ["The highest top in cell 1 is the highest point of a pull or a band, as no saddle converged, so it's rough."]}, "run_times": ["further relaxations at one charge, in r²SCAN at the searches' cutoff, in our DFT code, 3 runs (129 atoms): 997 to 1,411 s each on 16 vCPUs (Intel Xeon).", "a stretch of the search for hops, in r²SCAN at the searches' cutoff, in our DFT code, 3 runs (129 atoms): 6,795 to 9,728 s each on 16 vCPUs (Intel Xeon).", "a stretch of the search for hops, in r²SCAN at the searches' cutoff, in our DFT code, 5 runs (129 atoms): 258 to 2,811 s each on one H100.", "searches for saddles and their ends with a learned potential, and not DFT, 6 runs (129 atoms): 620 to 967 s each on one shared H100.", "saddles from proposed paths, in r²SCAN at the searches' cutoff, in our DFT code, 2 runs (129 atoms): 238 to 337 s each on one H100.", "bands that could complete a lower chain, in r²SCAN at the searches' cutoff, in our DFT code, 3 runs (129 atoms): 94 to 120 s each on one H100.", "single points in r²SCAN, with the search for lower states, in our DFT code, 10 runs (128 to 129 atoms): 45 to 1,240 s each on 8 vCPUs (AMD EPYC, AMD EPYC 9755, Intel Xeon, Intel Xeon 6975P-C).", "single points in r²SCAN, then r²SCAN+rVV10, then PBEsol, with the search for lower states, in our DFT code, 8 runs (129 atoms): 192 to 1,633 s each on 8 vCPUs (AMD EPYC 9755, Intel Xeon).", "single points in HSE06, then DD-PBE0, with the search for lower states, in our DFT code, 8 runs (129 atoms): 36 to 140 s each on one H100.", "relaxations of the film with the guest taken out, in r²SCAN at the searches' cutoff, in our DFT code, 3 runs (128 atoms): 272 to 866 s each on 4 vCPUs (AMD EPYC 9755, Intel Xeon).", "saddles from proposed paths, in r²SCAN at the searches' cutoff, in our DFT code (129 atoms): 7,165 s on 16 vCPUs (Intel Xeon)."]}